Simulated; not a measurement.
{"formula": "KPtH2Cl8", "space_group": "P-1", "property": "magnetic ground state among collinear orders", "method": {"name": "r²SCAN+rVV10", "program": "dft", "known_error": "On insulators without a U in our tests, it told rightly whether a magnet has a net moment or is an antiferromagnet in 124 of 135, missed measured ordered moments by 0.4 μB on average, and gave an order to 9 of 22 that really have none. Its competing phases and elements may have used any of our builds. Put on one zero, their energies agreed within 0.13 meV per atom in nine of ten, but about one magnetic run in fifty ended in another state."}, "notes": ["The moments are spins alone, and a site's is that within a sphere whose radius is about 0.4 of its atom's shortest bond.", "A label such as Cl3 counts that element's sites, in the structure's order.", "The values with spin–orbit coupling rest on a further run, with no atom moved and the spins started along c. All the others leave it out.", "Where the moments lie on non-metals, the gap in r²SCAN+rVV10 can be far narrower than a hybrid functional's."], "caution": "Some of these results are doubtful; see the notes after them.", "structure": {"cell": {"a": 5.867, "b": 6.027, "c": 8.551, "alpha": 82.87, "beta": 98.44, "gamma": 110.79}, "sites": [["K", "1a", 0, 0, 0], ["Pt", "1b", 0, 0, 0.5], ["H", "2i", 0.1679, 0.673, 0.8288], ["Cl", "2i", 0.169, 0.2996, 0.3073], ["Cl", "2i", 0.2592, 0.2347, 0.6963], ["Cl", "2i", 0.2808, 0.822, 0.4771], ["Cl", "2i", 0.3217, 0.6791, 0.9573]], "relaxed_in": "r²SCAN+rVV10", "starting_structure": "a calculated one from the Alexandria database"}, "values": {"magnetic_order": "antiferromagnetic", "kind_of_order_is_decided_in_this_method": true, "net_moment_μB_per_formula_unit": 0.0, "site_moments_μB": {"Cl3": [0.32, -0.32]}, "with_spin_orbit": {"sizes_of_spin_moments_μB": {"Cl": {"from": 0.0, "to": 0.31}}}, "without_it_on_the_same_k_points": {"sizes_of_spin_moments_μB": {"Cl": {"from": 0.0, "to": 0.32}}}, "list_of_orders": [{"order": "the ground state's order (spins opposed in all of the Cl3–Cl3 pairs at 4.12 Å, all at 4.61 Å and all at 8.55 Å)", "energy_meV_per_magnetic_atom": -7.7}, {"order": "spins opposed in all of the Cl3–Cl3 pairs at 4.12 Å, all at 4.61 Å and none at 8.55 Å", "energy_meV_per_magnetic_atom": -7.7}, {"order": "spins opposed in none of the Cl3–Cl3 pairs at 4.12 Å, all at 4.61 Å and all at 8.55 Å", "energy_meV_per_magnetic_atom": -6.4}, {"order": "spins opposed in all of the Cl3–Cl3 pairs at 4.12 Å, none at 4.61 Å and none at 8.55 Å", "energy_meV_per_magnetic_atom": -1.1}, {"order": "parallel spins", "energy_meV_per_magnetic_atom": 0}]}, "ground_state": {"method": "r²SCAN+rVV10", "program": "dft", "energy_above_hull_meV_per_atom": 68}, "notes_on_the_results": {"notes": ["By their coarse meshes of k-points, the list's energies can be several meV off.", "The crystal's relaxation moved far from the starting structure.", "The crystal's strongest bonds, judged by their lengths, formed layers before its relaxation, and now form a three-dimensional network.", "Spins are parallel out to 2.71 Å, and opposed in all of the Cl3–Cl3 pairs at 4.12 Å and in all at 4.61 Å. The spins form (101) layers 2.2 Å apart, two up and two down.", "This is the lowest state found from 29 collinear starts. The list's distances and energies, per magnetic atom, are from rougher runs with fewer k-points, on one structure close to the final one. With the two compared states relaxed and with the full k-points, this state lies 5.7 meV per magnetic atom below parallel spins. The atoms that count as magnetic here are 1/4 of the Cl."]}}